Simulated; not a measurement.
{"formula": "ZrTi2TaN4", "space_group": "P2/m", "property": "optical response and colour of a metal", "method": {"name": "r²SCAN", "program": "dft", "known_error": "In our tests on 21 metals, its reflectance near 633 nm missed the measured one by 4 percentage points in the median, but by 19 to 28 in copper, TiN and AuAl₂, and in an earlier test by 38 in VN."}, "notes": ["The spectrum is that of independent particles, without local fields or spin–orbit coupling. The free electrons' damping isn't calculated, but taken as 0.1 eV. The transitions between bands are smeared by 0.1 eV, and their lifetimes, which would smooth peaks and dips, are left out.", "A reflectance is a flat surface's at normal incidence, and the colour is that of its mirror reflection in daylight. They and ε are means over polarisations. The film is free-standing and has that mean ε, and the sunlight is AM1.5G. The sphere is far smaller than the wavelength, and a value for a range is a mean over photon energy.", "The lowest plasmon is taken as the first energy at which ε₁ rises through zero with an ε₂ under 2, or under 5 if that zero is sharp. The strongest peak of energy loss can lie far higher. Over 8 eV ε₁ often grazes zero, so the plasmon can be many eV wide, and another zero could have counted. Its energy hasn't been tested against measurement."], "structure": {"cell": {"a": 5.347, "b": 3.087, "c": 5.355, "beta": 109.48}, "sites": [["Zr", "1a", 0, 0, 0], ["Ti", "1e", 0.5, 0.5, 0], ["Ti", "1g", 0.5, 0, 0.5], ["Ta", "1f", 0, 0.5, 0.5], ["N", "2m", 0.26, 0, 0.7462], ["N", "2n", 0.264, 0.5, 0.2617]], "relaxed_in": "r²SCAN", "starting_structure": "a calculated one from the Alexandria database"}, "values": {"unscreened_plasma_energy_of_free_electrons_eV": 7.92, "least_unscreened_plasma_energy_over_polarisations_eV": 7.82, "polarisation_of_plasmon_and_onset": "none, as they are those of the mean ε", "lowest_plasmon_eV": 15.62, "interband_onset_eV": null, "reflectance_percent": {"450 nm": 63, "550 nm": 84, "633 nm": 90, "650 nm": 90}, "permittivity_at_633_nm": {"ε1": -15, "ε2": 3.4}, "interband_ε2": {"0.5 eV": 62, "0.75 eV": 16, "1 eV": 8.0, "1.25 eV": 5.4, "1.5 eV": 4.4, "2 eV": 2.5, "3 eV": 2.2, "5 eV": 4.8}, "plasmonic_quality_−ε1/ε2_at_633_nm": 4.4, "colour_CIELAB": {"L*": 93, "a*": -2, "b*": 16, "C*": 17}, "sunlight_absorbed_by_an_opaque_piece_percent": 16, "daylight_through_a_10_nm_film_percent": 57, "width_of_hyperbolic_range_eV": 0.0, "absorption_of_a_small_sphere_in_water_um2_per_um3": {"400 to 700 nm": 51, "700 to 1350 nm": 1.1}, "mean_interband_ε2_from_800_to_2500_nm": 14}, "ground_state": {"method": "r²SCAN", "program": "dft", "energy_above_hull_meV_per_atom": 110, "magnetic_order": "none"}, "notes_on_the_results": {"notes": ["The free electrons' plasma energy is 7.92 eV (8.0 nearly perpendicular to the bc plane, 7.9 along b and 7.8 at 9° from c). The mean ε₁ first rises through zero at 3.30 eV, but with an ε₂ of 2.3 that is too damped to count as a plasmon. With such a loss a zero counts only if its width is under a fifth of its energy, and this one's width is 0.74 eV. The lowest zero that is sharp, or has little loss, is the plasmon at 15.62 eV.", "The mean ε₂ of the transitions between bands is already over 1 at 0.3 eV, the lowest energy that is looked at, so no onset is given. A clear window, in which it stays under 1 just above the plasmon, is looked for only where the plasmon lies under 5 eV.", "Between 0.5 and 5 eV, a small sphere of it in water absorbs with its most prominent peak at 2.81 eV, where its cross-section for each volume is 119 μm² per μm³ and ε is −3.5 + 2.1i for the polarisation that absorbs most. The sphere's plasmon needs ε₁ near −3.5 and a small ε₂."]}, "run_times": {"this_property": ["r²SCAN single point with independent-particle optics (8 atoms, 686 k-points, 85 bands, k·p interpolation between the k-points): 2.6 min on 4 vCPUs (Intel Xeon)."]}}